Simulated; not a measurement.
{"material": "amorphous SiO₂/largely crystalline HfO₂ with an oxide layer of 75% Ti and 25% Li", "family": "dipole layers between amorphous silica and largely crystalline hafnia", "design": {"dopant": "Li", "codopant": "Ti", "share": 75}, "added_cations_1e14_per_cm2": {"Li": 1.81, "Ti": 5.44}, "method": "Learned potentials made this structure. NEP89 quenched the two films, and PET-MAD relaxed them, and then, with every mass set to 25 u, melted the middle of the stack at 5000 K, held it at 3200 K for 4.5 ps, cooled it to 1400 K in 9 ps and then to 100 K, and relaxed it. r²SCAN at 500 eV (PAW, Γ point, dipole correction) then relaxed it for up to 12 steps, towards 0.12 eV/Å. Atoms tagged 0 stayed where the potentials put them, and those tagged 2 moved as one body. The undoped stacks' and crystalline oxides' values were calculated beforehand in the DFT code, with the same PAW files. A threshold shift is the vacuum step of a blank, which is the same stack with a layer of HfO₂, less this stack's.", "check_against_measurements": "This method missed its check: for six elements, differences between mean shifts were 0.32 V off, where 0.25 was allowed and predicting no change gives 0.44. That supports a large change's direction, and not its size. The other quantities are unchecked. No measured shift was compared for Li. Measured with Ti alone, in other stacks: about +0.25 V for 1 nm of its oxide (Maeng et al., Applied Physics Letters 96, 082905, 2010).", "limits": "There is no silicon channel, gate metal or fixed charge, and the layer was put at the interface by hand. The potentials have no explicit long-range electrostatics. PET-MAD's energies favour large dipoles more than r²SCAN's do, so it probably exaggerates differences between layers. The slab's free faces can set its gap. The melt's height is fixed by an assumed volume for each oxide, which the added thickness mostly repeats.", "note": "This is one small glass. Its step scatters from glass to glass by 0.6 to 1.2 V, depending on the layer, so only the mean of many is a prediction. A state's shares are as the DFT code divides it among the atoms, and another division would give other shares.", "zero_of_the_shifts": "The blank only adds HfO₂ to HfO₂, which should shift nothing, yet its vacuum step lies 0.26 ± 0.05 V from that of the stack with no layer, for an unknown cause. So the zero of these shifts is unsure by about that much, and those from the blank were mostly more negative than the measured ones.", "threshold_shift_of_all_cells_V": {"mean": -0.454, "standard_error": 0.077, "cells": 128, "mean_from_the_stack_with_no_layer": -0.189}, "r2SCAN": {"vacuum_step_hafnia_less_silica_eV": -1.268, "slab_gap_eV": 2.849, "highest_filled_state_shares": {"Si": 0.05, "O": 0.92, "Hf": 0.0, "Ti": 0.01, "Li": 0.02}, "lowest_empty_state_shares": {"Si": 0.0, "O": 0.18, "Hf": 0.03, "Ti": 0.79, "Li": 0.0}, "threshold_shift_V": -0.211, "largest_force_left_eV_per_angstrom": 0.064, "dopants": {"Li": {"effective_coordination_number": 2.68, "oxygen_bond_angstrom": 1.945, "share_of_its_oxygens_on_Si": 0.33, "share_of_its_oxygens_on_Hf": 0.67}, "Ti": {"effective_coordination_number": 4.4, "oxygen_bond_angstrom": 1.865, "share_of_its_oxygens_on_Si": 0.24, "share_of_its_oxygens_on_Hf": 0.57}}, "Si_O_Si_bridges": 44, "oxygens_on_one_Si": 8, "O_O_bonds": 0}, "structure_from_the_learned_potentials": {"cell_angstrom": [10.5, 10.5, 29.0], "elements": "Si O Si O O O O O O Si O O Si O O O Si O O O Si O O O Si O O O O O Si O Si Si Si Si Si Si O O O O O Si Si O O O Si O O Si O Si Si O O Si O Si O O O O Si O O O O O Si O O Hf O O O O O O O O Hf Hf O Hf O O Hf O O O O O O O O O Hf Hf Hf Hf Hf Hf Hf O Hf O O O O O Hf Hf Hf Hf O O O Hf O O O Hf O O O Hf O O O O O Hf Hf O O O O Hf O Hf O O O O O Ti O Ti Li O Ti O Ti Ti Ti O O O O Li O O O", "tags": "001010011000010001111111000001010000111000110110110101100110010001101110211221221112112121212112221212111221111211212211222211222212122112121221111111111111111111111", "positions_angstrom": [[4.132, 8.754, 6.105], [2.688, 8.373, 5.403], [0.249, 8.937, 12.222], [7.721, 10.191, 6.466], [6.801, 9.631, 10.942], [3.812, 10.216, 6.713], [1.936, 1.716, 6.224], [2.109, 1.391, 11.16], [0.563, 3.24, 18.02], [5.612, 3.394, 6.817], [0.353, 2.418, 8.313], [10.269, 0.332, 6.82], [8.254, 7.881, 8.641], [0.085, 9.983, 13.513], [8.756, 3.938, 8.076], [3.432, 5.638, 8.523], [9.342, 2.672, 8.907], [3.914, 10.497, 10.632], [0.492, 7.314, 12.468], [6.644, 3.334, 10.992], [4.151, 6.325, 11.249], [4.99, 5.195, 10.461], [6.066, 4.684, 13.281], [1.265, 6.409, 10.043], [0.407, 1.832, 6.775], [3.043, 1.366, 8.493], [9.001, 9.326, 8.623], [4.945, 4.82, 6.394], [0.233, 7.231, 5.725], [9.5, 9.265, 11.281], [9.237, 6.753, 6.163], [3.679, 7.51, 10.172], [8.638, 3.799, 6.449], [2.546, 6.866, 9.148], [3.883, 5.871, 6.968], [1.753, 7.31, 6.251], [1.179, 6.057, 11.649], [6.91, 3.459, 12.6], [9.498, 2.911, 10.488], [9.83, 2.774, 5.948], [2.514, 5.866, 6.073], [5.71, 3.415, 8.421], [1.605, 9.311, 11.407], [2.676, 10.445, 11.755], [7.04, 8.724, 6.247], [6.514, 2.092, 13.382], [2.777, 5.806, 11.963], [8.46, 1.379, 8.429], [5.415, 3.704, 10.008], [8.503, 3.748, 12.772], [4.424, 7.41, 6.993], [7.975, 8.664, 11.246], [5.634, 8.903, 5.443], [5.458, 6.133, 13.708], [9.897, 3.366, 12.005], [9.16, 6.843, 7.786], [8.917, 5.226, 5.736], [3.324, 1.46, 10.062], [8.027, 7.409, 10.145], [3.354, 1.25, 6.924], [6.888, 8.104, 7.769], [0.347, 4.693, 11.929], [7.098, 3.296, 6.152], [4.581, 2.198, 6.413], [8.854, 0.055, 7.579], [3.129, 3.121, 18.018], [8.054, 1.561, 19.93], [1.863, 7.658, 7.87], [7.937, 7.931, 12.713], [4.19, 2.743, 10.401], [0.045, 1.069, 14.082], [8.114, 7.74, 5.5], [9.19, 1.55, 23.542], [6.545, 5.308, 17.934], [8.098, 4.958, 19.668], [6.381, 1.547, 23.593], [9.191, 5.052, 23.54], [9.174, 7.343, 15.223], [1.451, 3.299, 21.781], [3.946, 8.548, 23.544], [5.418, 8.638, 19.834], [0.167, 5.04, 19.786], [2.895, 10.409, 15.216], [10.485, 10.297, 23.169], [8.044, 6.912, 17.834], [4.434, 3.362, 19.534], [3.941, 1.555, 23.538], [5.36, 5.235, 19.64], [7.818, 1.549, 22.07], [4.878, 4.941, 16.754], [3.982, 6.798, 21.584], [6.435, 6.922, 14.726], [9.197, 8.55, 23.543], [0.077, 2.14, 12.841], [0.126, 8.368, 19.244], [3.938, 5.052, 23.544], [6.38, 5.048, 23.594], [3.976, 3.306, 21.584], [1.788, 8.78, 17.983], [5.235, 6.799, 23.169], [6.854, 8.681, 18.383], [2.57, 5.05, 22.068], [9.555, 3.278, 19.506], [9.447, 6.666, 19.4], [4.208, 6.921, 19.494], [6.701, 3.299, 21.78], [10.488, 6.799, 23.165], [5.775, 10.421, 17.986], [9.274, 1.508, 14.992], [0.145, 1.508, 19.823], [2.872, 1.482, 19.993], [9.227, 3.298, 21.586], [1.654, 4.918, 18.232], [1.647, 1.58, 18.406], [7.818, 5.049, 22.069], [4.31, 10.389, 19.478], [9.23, 10.297, 21.585], [1.132, 5.05, 23.591], [4.553, 0.992, 15.397], [9.589, 10.228, 19.418], [1.131, 1.548, 23.597], [6.387, 8.55, 23.595], [6.704, 10.298, 21.777], [5.23, 3.299, 23.167], [6.92, 1.978, 16.184], [4.034, 6.114, 14.447], [6.706, 6.8, 21.783], [5.238, 10.297, 23.168], [1.454, 10.299, 21.781], [3.981, 10.296, 21.586], [8.145, 8.494, 19.948], [9.231, 6.8, 21.583], [3.025, 0.016, 17.805], [2.573, 8.55, 22.069], [2.567, 1.55, 22.07], [0.529, 10.422, 17.893], [2.882, 5.038, 19.902], [1.457, 6.801, 21.775], [0.027, 6.188, 17.585], [10.481, 3.298, 23.17], [8.185, 10.271, 18.031], [7.823, 8.549, 22.07], [1.138, 8.548, 23.592], [2.857, 8.69, 19.797], [7.732, 4.716, 16.384], [2.235, 5.079, 16.27], [1.361, 1.122, 15.07], [3.619, 6.115, 16.217], [6.078, 3.228, 18.233], [7.724, 8.151, 14.435], [4.678, 3.027, 16.572], [5.437, 1.546, 19.797], [9.285, 5.855, 16.232], [2.414, 8.65, 16.038], [6.297, 0.983, 14.839], [6.915, 1.497, 18.388], [8.69, 2.977, 16.022], [9.937, 4.278, 15.562], [3.159, 10.264, 13.263], [8.649, 2.597, 17.797], [5.16, 6.974, 12.322], [5.192, 9.162, 10.421], [5.485, 7.166, 17.814], [7.014, 9.789, 14.876], [2.788, 6.844, 18.004]]}, "structure_after_r2SCAN": {"cell_angstrom": [10.5, 10.5, 29.0], "elements": "Si O Si O O O O O O Si O O Si O O O Si O O O Si O O O Si O O O O O Si O Si Si Si Si Si Si O O O O O Si Si O O O Si O O Si O Si Si O O Si O Si O O O O Si O O O O O Si O O Hf O O O O O O O O Hf Hf O Hf O O Hf O O O O O O O O O Hf Hf Hf Hf Hf Hf Hf O Hf O O O O O Hf Hf Hf Hf O O O Hf O O O Hf O O O Hf O O O O O Hf Hf O O O O Hf O Hf O O O O O Ti O Ti Li O Ti O Ti Ti Ti O O O O Li O O O", "tags": "001010011000010001111111000001010000111000110110110101100110010001101110211221221112112121212112221212111221111211212211222211222212122112121221111111111111111111111", "positions_angstrom": [[4.132, 8.754, 6.105], [2.688, 8.373, 5.403], [0.336, 8.838, 12.135], [7.721, 10.191, 6.466], [6.83, 9.545, 11.1], [3.812, 10.216, 6.713], [1.936, 1.716, 6.224], [2.202, 1.27, 11.179], [0.704, 3.012, 17.941], [5.612, 3.394, 6.817], [0.353, 2.418, 8.313], [10.269, 0.332, 6.82], [8.254, 7.881, 8.641], [0.257, 9.896, 13.408], [8.756, 3.938, 8.076], [3.432, 5.638, 8.523], [9.342, 2.672, 8.907], [3.98, 10.398, 10.513], [0.602, 7.244, 12.464], [6.706, 3.262, 10.966], [4.202, 6.265, 11.214], [5.041, 5.143, 10.421], [6.106, 4.551, 13.248], [1.279, 6.372, 10.038], [0.407, 1.832, 6.775], [3.043, 1.366, 8.493], [9.001, 9.326, 8.623], [4.945, 4.82, 6.394], [0.233, 7.231, 5.725], [9.524, 9.128, 11.28], [9.237, 6.753, 6.163], [3.71, 7.472, 10.172], [8.638, 3.799, 6.449], [2.546, 6.866, 9.148], [3.883, 5.871, 6.968], [1.753, 7.31, 6.251], [1.241, 5.979, 11.633], [6.983, 3.351, 12.575], [9.528, 2.882, 10.485], [9.83, 2.774, 5.948], [2.514, 5.866, 6.073], [5.71, 3.415, 8.421], [1.629, 9.208, 11.216], [2.751, 10.273, 11.642], [7.04, 8.724, 6.247], [6.632, 1.964, 13.339], [2.838, 5.713, 11.909], [8.46, 1.379, 8.429], [5.461, 3.648, 10.011], [8.567, 3.673, 12.773], [4.424, 7.41, 6.993], [7.997, 8.541, 11.29], [5.634, 8.903, 5.443], [5.509, 6.003, 13.663], [9.959, 3.3, 12.0], [9.16, 6.843, 7.786], [8.917, 5.226, 5.736], [3.382, 1.396, 10.054], [7.992, 7.363, 10.118], [3.354, 1.25, 6.924], [6.888, 8.104, 7.769], [0.411, 4.622, 11.928], [7.098, 3.296, 6.152], [4.581, 2.198, 6.413], [8.854, 0.055, 7.579], [3.276, 2.899, 17.929], [8.21, 1.339, 19.844], [1.863, 7.658, 7.87], [8.022, 7.678, 12.684], [4.257, 2.664, 10.424], [0.197, 0.958, 14.006], [8.114, 7.74, 5.5], [9.361, 1.318, 23.457], [6.664, 5.1, 17.837], [8.256, 4.721, 19.573], [6.552, 1.316, 23.507], [9.362, 4.821, 23.454], [9.287, 7.106, 15.151], [1.622, 3.067, 21.695], [4.117, 8.317, 23.458], [5.572, 8.412, 19.768], [0.326, 4.821, 19.713], [3.004, 10.177, 15.085], [10.656, 10.065, 23.084], [8.166, 6.684, 17.754], [4.581, 3.134, 19.446], [4.112, 1.323, 23.453], [5.513, 5.015, 19.547], [7.989, 1.318, 21.984], [4.999, 4.753, 16.643], [4.153, 6.566, 21.498], [6.478, 6.761, 14.716], [9.368, 8.319, 23.458], [0.16, 2.066, 12.8], [0.279, 8.127, 19.13], [4.109, 4.821, 23.458], [6.551, 4.816, 23.508], [4.147, 3.074, 21.498], [1.937, 8.564, 17.897], [5.406, 6.567, 23.084], [6.995, 8.456, 18.318], [2.741, 4.818, 21.982], [9.705, 3.052, 19.422], [9.589, 6.434, 19.31], [4.352, 6.698, 19.408], [6.872, 3.068, 21.694], [10.659, 6.567, 23.079], [5.914, 10.187, 17.904], [9.415, 1.294, 14.933], [0.302, 1.279, 19.736], [3.037, 1.262, 19.902], [9.398, 3.066, 21.5], [1.793, 4.681, 18.155], [1.791, 1.353, 18.322], [7.989, 4.818, 21.984], [4.46, 10.164, 19.391], [9.401, 10.066, 21.5], [1.302, 4.818, 23.505], [4.69, 0.702, 15.259], [9.738, 10.001, 19.323], [1.302, 1.316, 23.511], [6.558, 8.319, 23.509], [6.875, 10.066, 21.692], [5.402, 3.068, 23.082], [7.03, 1.725, 16.117], [4.066, 5.981, 14.361], [6.877, 6.569, 21.697], [5.409, 10.066, 23.082], [1.625, 10.068, 21.696], [4.152, 10.064, 21.501], [8.31, 8.268, 19.86], [9.402, 6.569, 21.498], [3.171, -0.21, 17.718], [2.744, 8.319, 21.984], [2.738, 1.318, 21.984], [0.667, 10.198, 17.803], [3.044, 4.805, 19.816], [1.628, 6.569, 21.69], [0.131, 5.913, 17.5], [10.652, 3.066, 23.084], [8.327, 10.048, 17.955], [7.994, 8.318, 21.985], [1.309, 8.316, 23.507], [3.013, 8.47, 19.708], [7.855, 4.477, 16.294], [2.336, 4.846, 16.184], [1.539, 0.985, 14.962], [3.701, 5.902, 16.135], [6.204, 3.015, 18.134], [7.829, 7.922, 14.403], [4.766, 2.845, 16.471], [5.601, 1.321, 19.707], [9.411, 5.602, 16.142], [2.532, 8.439, 15.944], [6.433, 0.766, 14.739], [7.045, 1.274, 18.305], [8.79, 2.749, 15.947], [10.052, 4.027, 15.46], [3.243, 9.976, 13.132], [8.789, 2.363, 17.713], [5.229, 6.877, 12.296], [5.293, 9.095, 10.355], [5.615, 6.96, 17.746], [7.197, 9.592, 14.81], [2.91, 6.615, 17.925]]}, "run_times": ["melt and quench of 2 cells with the learned potential PET-MAD, 64 runs (165 atoms): 2,270 to 5,485 s each on 4 vCPUs (AMD EPYC, Intel Xeon).", "r²SCAN relaxation, 128 runs (165 atoms): 124 to 843 s each on 16 vCPUs (AMD EPYC, Intel Xeon).", "HSE06 single point, 4 runs (165 atoms): 485 to 1,230 s each on 16 vCPUs (AMD EPYC, Intel Xeon)."]}